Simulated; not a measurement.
{"step": "H in a bond of the channel → H on the interface's O, in a cell of charge +1", "site": "one of the stack's own O atoms", "place": "1.0 Å into the amorphous Al₂O₃ from interface 1, the upper As-terminated (001) face of In₀.₅Ga₀.₅As under Al₂O₃", "stack": "Al₂O₃ on As-terminated In₀.₅Ga₀.₅As(001)", "series": ["a proton that crosses the interface in a stack of Al₂O₃ on As-terminated In₀.₅Ga₀.₅As(001)"], "model": "The clean cell has 247 atoms and is 11.8 × 11.7 Å in the plane. It repeats 20 Å of In₀.₅Ga₀.₅As and 12 Å of amorphous Al₂O₃, with no vacuum. The cell is a periodic stack of 20 Å of In₀.₅Ga₀.₅As(001), at its own r²SCAN lattice in the plane, and 12 Å of amorphous Al₂O₃, of about 3.2 g/cm³. The alloy is ordered, with In and Ga in alternate planes that are normal to the interface. The channel's two faces have 13 As–Al and 4 As–H bonds, and 4 As–As between their own atoms. The film has just enough oxygen to close every shell. The learned potentials NEP89 and PET-MAD melted the film and cooled it over about 110 ps, with restraints that kept the faces' chosen bonds, the layers and a small dipole, and kept it from crystallising. It was chosen from several such quenches for a clean gap and a weak field in the channel, in r²SCAN. r²SCAN made and undid 12 defects in it, to let it settle, and relaxed its atoms and its period. A real interface has many local structures, and this is only one model. Its faces' As was allowed to bond to the film's metal but not to O, which sets a large dipole. Seven As atoms there are threefold. In HSE06 the film's bands, and probably its defects' levels with them, lie 1.7 eV lower against the channel than on a cation-terminated (001) face, and the barrier for electrons is 1.1 eV in place of 2.8. Measured barriers are nearer the latter.", "method": "Plane-wave PAW DFT in our DFT code, with waves that fade out about a cutoff of 510 eV and end at 561, the one k-point (¼, ¼, ¼) and 0.01 eV of Gaussian smearing. A model of springs sketched routes for this step, with its possible partners and the sides from which they meet. PET-MAD and another learned potential followed those, and proposed 3 routes. The meta-GGA r²SCAN took a single point at each one's top, and relaxed the ends of each, with all atoms free in a fixed lattice. It ran a climbing-image nudged elastic band of five inner images on 1 of them. The screened hybrid HSE06 then relaxed that route's ends and band again. The values in the double range-separated hybrid HISS are single points on HSE06's structures. A charge's periodic images are removed by this study's own solution of Komsa and Pasquarello's model for layered dielectrics. A band edge is the bulk's in the same functional, lined up by the potential in its layer. Every functional's start, top and end were solved with a search for lower electronic states. This is one step at one site of one model, and another mechanism can be lower. The energies have no vibrations, tunnelling or temperature.", "known_errors": "Against 10 measured activation energies of H₂'s reaction with dangling bonds and of the H's loss, with zero-point terms, HSE06 was 0.35 eV off on average (16% of their size). That missed our marks, but beat predicting no change between like cases. The others' mean misses were: HISS 0.36 eV (17%), r²SCAN 0.39 eV (18%). At the Si and Ge of a channel, its barriers counted from H₂ in the gas were on average 0.33 eV too low (21%), and its energies to free an H atom 0.48 eV too high (18%). Some of the measured barriers count from H₂ dissolved in the oxide, which could move that first error by 0.1 eV (6%) either way. Those are all in Si, SiGe, SiC or SiO₂, and no other material's, passivant's or step's energy was checked. In 162 cases drawn at random, a wider search from another seed found a top over 0.1 eV lower in r²SCAN for 11, by up to 1.05 eV (65% of its barrier). In 124 cases, VASP's r²SCAN barrier on the same structures differed by 0.01 eV on average (0.9%).", "conventions": "The reaction energy is the end's less the start's. Each is this route's own local minimum, with the reactants or the products side by side, and their lowest form can lie well under it. Atoms keep their numbers in the clean stack, but for added ones and the site's own H, which follow those, and z runs across the layers. Each near atom is given in one periodic image, so a bond may cross the cell's edge. An IAO charge is an atom's charge in our DFT code's intrinsic atomic orbitals. This thin cell's gap is wider than the bulk's, so it can hold a carrier on atoms that it would leave in a thick layer.", "bonds_in_HSE06": {"broken": ["In95–H248", "As103–H248", "Al171–O246"], "formed": ["In95–As103", "O246–H248"]}, "barrier_eV": {"HSE06": 0.7, "HISS": 0.88, "r²SCAN": 0.69}, "reverse_barrier_eV": {"HSE06": 0.51, "HISS": 0.63, "r²SCAN": 0.43}, "reaction_energy_eV": {"HSE06": 0.19, "HISS": 0.25, "r²SCAN": 0.26}, "agreement_of_the_functionals": {"spread_of_the_barrier": "0.19 eV, or 27% of HSE06's barrier", "all_give_the_reaction_energy_one_sign": true}, "paths": {"HSE06": {"distance_along_it_angstrom": [0.0, 0.67, 0.93, 1.56, 2.23, 2.95, 3.74], "uncorrected_energy_eV": [0.0, 0.01, 0.01, 0.23, 0.69, 0.22, 0.18], "lengths_angstrom": {"In95–As103": [3.54, 3.29, 3.2, 2.97, 2.78, 2.74, 2.7], "In95–H248": [2.07, 2.08, 2.09, 2.25, 2.59, 2.62, 2.69], "As103–H248": [1.53, 1.55, 1.56, 1.56, 1.78, 2.37, 2.97], "Al171–O246": [1.93, 1.94, 1.94, 1.98, 2.19, 2.45, 2.55], "O246–H248": [2.76, 2.52, 2.43, 1.97, 1.33, 0.99, 0.97]}}, "r²SCAN": {"distance_along_it_angstrom": [0.0, 0.63, 1.39, 2.05, 2.58, 3.06, 3.58], "uncorrected_energy_eV": [0.0, 0.02, 0.25, 0.67, 0.34, 0.26, 0.24], "lengths_angstrom": {"In95–As103": [3.52, 3.33, 2.95, 2.78, 2.75, 2.73, 2.7], "In95–H248": [2.05, 2.06, 2.26, 2.59, 2.63, 2.61, 2.69], "As103–H248": [1.53, 1.55, 1.55, 1.78, 2.24, 2.57, 2.97], "Al171–O246": [1.94, 1.95, 2.0, 2.22, 2.41, 2.51, 2.58], "O246–H248": [2.76, 2.52, 1.95, 1.33, 1.01, 0.98, 0.98]}}}, "hydrogen's_vibrations_in_r²SCAN": {"moving_atoms_with_all_others_held": ["H248"], "harmonic_modes_per_cm": {"start": [372, 540, 2031], "top": ["929i", 833, 981], "end": [344, 992, 3377]}, "zero_point_energy_to_add_eV": {"barrier": {"H": -0.07, "D": -0.049}, "reverse_barrier": {"H": -0.18, "D": -0.127}, "reaction_energy": {"H": 0.11, "D": 0.078}}}, "rates": {"about": "Estimates as (kT/h) exp(−barrier/kT), with any zero-point term above, and with no entropy or tunnelling. They are for atoms that already lie as at that end, so the supply of a reactant isn't in them. A barrier under 0.15 eV has none, nor has a path with no top between its ends, or an end that is held or that lies over a dip. The isotope ratio is from the harmonic partition functions of the modes above. An error of 0.1 eV is a factor of 18 at 125 °C, and of 6 at 400 °C.", "forward at 125 °C": {"log10_per_second": {"HSE06": 4.9, "HISS": 2.7, "r²SCAN": 5.1}, "spread_in_decades": 2.4, "rate_over_that_with_D_for_every_moving_H": 2.2}, "forward at 400 °C": {"log10_per_second": {"HSE06": 8.4, "HISS": 7.1, "r²SCAN": 8.5}, "spread_in_decades": 1.4, "rate_over_that_with_D_for_every_moving_H": 1.7}, "reverse at 125 °C": {"log10_per_second": {"HSE06": 8.7, "HISS": 7.2, "r²SCAN": 9.8}, "spread_in_decades": 2.6, "rate_over_that_with_D_for_every_moving_H": 5.2}, "reverse at 400 °C": {"log10_per_second": {"HSE06": 10.7, "HISS": 9.8, "r²SCAN": 11.3}, "spread_in_decades": 1.5, "rate_over_that_with_D_for_every_moving_H": 2.7}}, "electrons_in_HSE06": {"gap of In₀.₅Ga₀.₅As, eV": 0.52, "start": {"iao_charges": {"H248": -0.05, "In95": 0.36, "As103": 0.0, "O246": -0.93}, "localised orbitals over the valence edge of In₀.₅Ga₀.₅As": [{"eV": 1.51, "spin": "both", "filling": 0.0, "largest_shares": {"In95": 0.1, "As103": 0.08, "H248": 0.08, "As100": 0.05}}]}, "top": {"iao_charges": {"H248": 0.22, "In95": 0.26, "As103": -0.22, "O246": -0.85}}, "end": {"iao_charges": {"H248": 0.4, "In95": 0.18, "As103": -0.2, "O246": -0.77}}}, "ends_in_HSE06": {"start": [{"atom": "H248", "bonds_angstrom": {"As103": 1.531, "In95": 2.073}, "bond_angles_degrees": [157.5]}, {"atom": "In95", "bonds_angstrom": {"H248": 2.073, "As98": 2.571, "As84": 2.584, "As85": 2.628}, "bond_angles_degrees": [87.3, 98.3, 103.1, 111.7, 113.9, 135.5]}, {"atom": "As103", "bonds_angstrom": {"H248": 1.531, "Al171": 2.434, "As100": 2.526, "Ga96": 2.701}, "bond_angles_degrees": [93.7, 96.0, 106.9, 111.0, 116.0, 127.9]}, {"atom": "O246", "bonds_angstrom": {"Al180": 1.766, "Al114": 1.777, "Al171": 1.935}, "bond_angles_degrees": [94.2, 94.9, 134.9]}], "end": [{"atom": "H248", "bonds_angstrom": {"O246": 0.974}}, {"atom": "In95", "bonds_angstrom": {"As84": 2.582, "As85": 2.671, "As98": 2.673, "As103": 2.7}, "bond_angles_degrees": [90.7, 95.3, 108.6, 110.9, 124.6, 126.7]}, {"atom": "As103", "bonds_angstrom": {"Al171": 2.401, "As100": 2.553, "Ga96": 2.688, "In95": 2.7}, "bond_angles_degrees": [86.0, 106.4, 107.0, 115.1, 118.9, 120.8]}, {"atom": "O246", "bonds_angstrom": {"H248": 0.974, "Al180": 1.833, "Al114": 1.876}, "bond_angles_degrees": [113.0, 116.4, 130.6]}]}, "near_atoms_in_HSE06_angstrom": {"start": {"H248": [-0.33, 0.31, -1.32], "O246": [0.38, -0.53, 1.21], "As103": [0.15, 1.73, -1.02], "Al171": [0.44, 1.4, 1.38], "In95": [-1.26, -1.21, -2.38], "Al180": [-1.02, -0.71, 2.27], "Al114": [2.13, -0.75, 1.39], "O151": [-1.03, 1.06, 2.51], "O191": [2.28, 1.02, 1.83], "O128": [-2.66, -1.3, 1.92], "O145": [0.46, 3.17, 1.63], "As100": [-1.91, 3.17, -0.74], "As98": [-1.97, -3.14, -0.84], "O154": [-0.26, -1.34, 3.79], "O132": [2.24, -1.51, 3.01], "As102": [3.49, -1.98, -0.34], "Ga96": [2.4, 2.31, -2.41], "O148": [-0.42, -3.69, 2.13], "As85": [0.85, -2.16, -3.61], "As84": [-2.5, 0.64, -3.7], "Al157": [1.43, -0.58, 4.34], "Al213": [-0.33, -3.14, 3.88], "As87": [0.92, 3.77, -3.73], "In93": [-0.86, 5.06, -2.24]}, "top, those over 0.1 Å from the start": {"H248": [0.0, 0.0, 0.0], "O246": [0.34, -0.66, 1.11], "As103": [0.02, 1.4, -1.1], "Al171": [0.44, 1.51, 1.35], "In95": [-1.08, -0.93, -2.16], "O145": [0.47, 3.25, 1.55], "As100": [-1.93, 3.0, -0.67], "As87": [0.9, 3.68, -3.65], "In93": [-0.89, 4.94, -2.15]}, "end, those over 0.1 Å from the start": {"H248": [0.05, -1.27, 0.25], "O246": [0.34, -1.01, 1.14], "As103": [0.05, 1.39, -1.08], "Al171": [0.43, 1.54, 1.29], "In95": [-1.06, -0.82, -2.16], "O151": [-0.94, 1.0, 2.43], "O191": [2.13, 0.96, 1.84], "O145": [0.48, 3.26, 1.54], "As100": [-1.85, 3.04, -0.71], "As98": [-1.92, -2.99, -0.85], "Ga96": [2.3, 2.24, -2.29]}}, "other_routes_in_r²SCAN": ["Its start relaxed to quite another structure."], "run_times": ["r²SCAN relaxation in our DFT code (247 atoms): 162 s on 16 vCPUs (AMD EPYC).", "r²SCAN single point with a search for lower states in our DFT code, 4 runs (247 to 248 atoms): 108 to 297 s each on 32 vCPUs (AMD EPYC, AMD EPYC 9755, Intel Xeon).", "sketches of the reaction's routes from a model of springs, 2 runs: 5 s each on 2 vCPUs (AMD EPYC).", "searches for saddles and their ends with a learned potential, and not DFT, 2 runs (248 atoms): 23 to 33 s each on one shared H100.", "r²SCAN single point in our DFT code, 4 runs (248 atoms): 91 to 170 s each on 16 vCPUs (Intel Xeon, Intel Xeon 6975P-C).", "r²SCAN relaxation of a reaction's end in our DFT code, 10 runs (248 atoms): 150 to 605 s each on 16 vCPUs (AMD EPYC, AMD EPYC 9755, Intel Xeon).", "search of the reaction's routes with the learned potential PET-MAD, 2 runs (248 atoms): 691 to 836 s each on 16 vCPUs (AMD EPYC).", "r²SCAN elastic band in our DFT code, 2 runs (248 atoms): 681 to 859 s each on 32 vCPUs (AMD EPYC 9755, Intel Xeon).", "HSE06 relaxation in our DFT code (247 atoms): 280 s on 32 vCPUs (AMD EPYC).", "HSE06 single point with a search for lower states in our DFT code (247 atoms): 54 s on one H200.", "HSE06 relaxation of a reaction's end in our DFT code (248 atoms): 18 s on one H100.", "HSE06 relaxation of a reaction's end in our DFT code (248 atoms): 285 s on 32 vCPUs (AMD EPYC).", "HSE06 elastic band in our DFT code (248 atoms): 125 s on one H100.", "HSE06 single point with a search for lower states in our DFT code, 3 runs (248 atoms): 56 to 70 s each on one H100.", "HISS single point with a search for lower states in our DFT code, 3 runs (248 atoms): 69 to 103 s each on one H100.", "HISS single point with a search for lower states in our DFT code (247 atoms): 81 s on one H200.", "r²SCAN displacements of hydrogen in our DFT code, 3 runs (248 atoms): 404 to 1,060 s each on 16 vCPUs (Intel Xeon 6975P-C, Intel Xeon Platinum 8375C, Intel Xeon Platinum 8488C)."]}